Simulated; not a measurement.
{"formula": "CuV2S4", "space_group": "Fd-3m", "property": "orbital make-up of the electronic states", "method": {"name": "r²SCAN, with Löwdin's projections of the states", "program": "our DFT code", "known_error": "In our tests on 61 crystals, our DFT code and VASP agreed within 0.05 eV on a centre and 1 point on a share nine times in ten, but another choice of orbitals often changes a share by 10 to 60% of itself, and typically moves a centre by 0.1 eV, or by 0.3 for an early metal's d and 0.7 for a metal's p."}, "notes": ["Our DFT code projects the states on free atoms' orbitals, made orthogonal by Löwdin's method, and our own script averages over energy, so counts and shares are approximate.", "A shell's centre is the mean energy of the middle 80% of its filled states, over all its element's atoms, and its marks are the means around their 10% and 90% points. Its count includes its share of the bonds, so a formally empty shell has one too.", "Energies are from the Fermi level, and states are counted down to −12 eV, or −17 for V 3d and S 3p. A shell may have gaps between its marks, so its centre is a mean and needn't be a level. Weight in a distant band can pull a mark far out, and the centre too.", "Densities of states are of both spins, and are converged to about 5%, except beside narrow peaks and in dips. Those at the Fermi level are averaged over about 0.1 eV, so beside a steep edge they take in its tail.", "The rest of the states lies in shells that aren't named, such as most elements' outer s, or in no orbital, as between the atoms. Most metals' empty p shells aren't projected on, so their neighbours' counts and shares take in part of that weight.", "The remaining notes are on the crystal's structure and ground state.", "A real form can lie above another if it is made at high pressure or temperature. DFT can also misrank two forms, as r²SCAN puts rutile above anatase, and hcp Co above bcc.", "Without a U, r²SCAN can turn an insulating sulfide or selenide with moments into a metal, as r²SCAN did GaV₄S₈ in our tests, though most such metals had no gap in HSE06 either.", "r²SCAN can give a metal moments that are too large, or that the real one lacks, and can choose the wrong order."], "caution": "The crystal's structure or ground state is in some doubt; see the notes after the results.", "structure": {"origin_choice": 2, "cell": {"a": 9.857}, "sites": [["Cu", "8a", 0.125, 0.125, 0.125], ["V", "16d", 0.5, 0.5, 0.5], ["S", "32e", 0.2557, 0.2557, 0.2557]], "relaxed_in": "r²SCAN", "starting_structure": "a calculated one from the Materials Project"}, "values": {"filled_shells": {"Cu 3d": {"electrons_per_atom": 9.6, "centre_eV": -2.5, "lower_mark_eV": -4.4, "upper_mark_eV": -1.2}, "V 3d": {"electrons_per_atom": 3.6, "centre_eV": -2.44, "lower_mark_eV": -6.1, "upper_mark_eV": -0.3}, "S 3p": {"electrons_per_atom": 4.7, "centre_eV": -3.78, "lower_mark_eV": -5.7, "upper_mark_eV": -1.4}}, "states_at_the_fermi_level_per_eV_per_atom": 0.53, "mean_states_per_eV_per_atom_in_ranges_from_the_fermi_level": {"−1.5 to 0 eV": 0.64, "−0.3 to 0 eV": 0.54, "0 to 0.3 eV": 0.72, "0 to 1.5 eV": 0.43}, "shares_at_the_fermi_level_percent": {"V 3d": 68, "S 3p": 23, "Cu 3d": 6, "the rest": 3}, "states_at_the_fermi_level_per_eV_per_atom_of_its_element": {"Cu 3d": 0.22, "V 3d": 1.27, "S 3p": 0.22}}, "ground_state": {"method": "r²SCAN", "program": "our DFT code", "energy_above_hull_meV_per_atom": 20, "magnetic_order": "ferromagnetic"}, "notes_on_the_results": {"notes": ["Within 1.5 eV of the Fermi level the density of states, per eV and atom and averaged over about 0.1 eV, is highest (1.19) at the lower end of that range. Within 1.5 eV of the Fermi level it is lowest (0.21) at +0.85 eV.", "The remaining notes are on the crystal's structure and ground state.", "Another structure of this formula, one from the Materials Project in space group F-43m, lies 7 meV per atom below the crystal.", "The V ions lie on a symmetry axis and, by a rough count from the net moment, may have their d level partly filled, and no run started from a Jahn–Teller distortion that alternates from ion to ion. So r²SCAN could have missed a gap that needs such a distortion, or an order of the orbitals or charges."]}, "run_times": {"this_property": ["Our DFT code, r²SCAN single point with density of states (14 atoms, 6×6×6 k-mesh, 12×12×12 k-mesh for the density of states, spin-polarised): 26 s on 16 vCPUs (AMD EPYC)."]}}